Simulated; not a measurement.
{"fragment": "Ti(CH3CH(CH3)O)(CH3C(CH3)O)", "formula": "TiC6H13O2", "face": "Ti₅Si₃(0001)", "about": "Part of a network of reactions for the thermal atomic layer deposition of Ti5Si3 on itself. The slab was cut from the crystal at rev-vdW-DF2's lattice (a = 7.444, c = 5.105 Å), and is 7.7 Å thick, with its lowest 53% of atoms held and Si and Ti outermost. In rev-vdW-DF2 it had the lowest surface energy of 13 endings of 3 low-index faces that aren't polar, each in its smallest cell, at chemical potentials midway between those of the film's equilibria with its two neighbouring solids. It's a magnet in rev-vdW-DF2, with up to 0.3 μB on an atom, and the learned potentials that proposed its structures take no spin. In rev-vdW-DF2's tests of this slab with Cl, CO and an adatom, a finer k-mesh than the energies' moved an energy of adsorption by up to 0.005 eV (0.2%), and more held layers by 0.08 eV (3.8%), where the percentages are of those energies' mean size. The moments lie in the slab's held underside, and the calculated crystal has none. They vary by a few μB a cell with the method and the k-mesh, at little cost in energy. r²SCAN+rVV10 would make the clean slab a stronger magnet, and 10 meV an atom lower than without spin, but that state isn't used.", "method": "Plane-wave PAW DFT. rev-vdW-DF2 made the structures and vibrations, from starts that learned potentials proposed, and r²SCAN+rVV10, optB88-vdW and RPBE are single points on those structures. optB88-vdW is close kin to rev-vdW-DF2, so their agreement shows little, and RPBE has no dispersion, so it binds large fragments too weakly. A star marks what is adsorbed. Each fragment is alone in its cell on a clean face, where a film that grows is crowded and rough. Energies are electronic, with no zero-point energy unless they say so. The slab is Ti54Si36, with its lowest 48 atoms held, in a cell of 1.44 nm² by 25 Å, with a dipole correction. Its k-mesh is 2×2 shifted for structures and 3×3 shifted for energies, which are extrapolated from a Gaussian smearing of 0.2 eV. Each energy had a search for lower electronic states. rev-vdW-DF2's also tested for a magnet, and the other methods have spin only where it found one. Free molecules and solids were relaxed in rev-vdW-DF2 too, in cells and meshes of their own, and each method has one cutoff for them and the slab. Atoms count as bonded within 1.22 times the sum of their covalent radii plus 0.1 Å, and hollows of different stacking aren't told apart. Wavenumbers are with the slab held still, so by the reduced mass the stretch of a bond to one of its atoms is too low, by up to about half where that atom is much the lighter.", "search": "The learned potential PET-MAD relaxed 112 starts, which were made by docking it at random sites. It then tried 96 changes to the lowest. Another learned potential relaxed 144 more starts. DFT relaxed 5 of the proposed structures.", "known_errors": ["Against 9 binding energies of H, O and small molecules on Ru, Rh and Ir, derived from measurements, the mean absolute error was 0.33 eV (29% of the mean size) in rev-vdW-DF2, 0.49 (43%) in r²SCAN+rVV10, 0.33 (29%) in optB88-vdW and 0.29 (25%) in RPBE. In rev-vdW-DF2, all of them were too strong. RPBE's error is mostly that of NH₃ and two alkanes, which it binds too weakly or not at all. In rev-vdW-DF2, 7 differences between them of over 0.2 eV (0.61 on average) were 25% off, and 100% had the right sign. So rev-vdW-DF2 missed our pass mark (0.2 eV and 25%, with differences under 50% off and 85% right in sign). Trends between faces are barely tested. No measured case had a halogen, a precursor or a large ligand, or was on Mo or a compound.", "In all 26 whole reactions that were checked against tabulated enthalpies (of metal halides, carbonyls and RuO₄), all four methods put the way from the gaseous precursor to the film too far uphill, by a mean 1.6 to 1.9 eV a molecule (47% to 57% of the mean size). Their spread doesn't show this error, and how it's shared among the steps is unknown.", "A random 75 early fragments were searched again, about three times as hard and from another seed. In rev-vdW-DF2 that found a state over 0.1 eV lower (3% of a mean formation energy) in 6 of them, by at most 0.8 eV. The larger ones among them had had about 50 to 65 starts on PET-MAD, where later ones have 112."], "first_starts_that_became_something_else_on_PET-MAD": {"Ti(CH3C(CH3)O)* + CH3CH(CH3)O*": 1, "Ti(CH3CH(CH3)O)* + CH3C(CH3)O*": 1}, "formation_energy_eV": {"reaction": "Ti(solid) + 6 CH4(g) + 2 H2O(g) → Ti(CH3CH(CH3)O)(CH3C(CH3)O)* + 7.5 H2(g)", "rev-vdW-DF2": -0.22, "r²SCAN+rVV10": 0.03, "optB88-vdW": -0.37, "RPBE": 2.77, "range": "3.14 eV, 371% of their mean size (0.40 eV without RPBE)", "signs": "differ, but only by RPBE's"}, "in_rev-vdW-DF2": {"bonded": "Ti to 3 Si and 3 Ti; O to 1 Ti (×2); C to 2 Ti; C to 1 Ti; H to 1 Ti", "bonds_to_the_slab_Å": {"Ti1–Si(s)": [2.51, 2.76, 3.15], "Ti1–Ti(s)": [2.66, 2.84, 3.01], "O12–Ti(s)": [2.04], "C17–Ti(s)": [2.33, 2.55], "C18–Ti(s)": [2.46], "H19–Ti(s)": [2.13], "O22–Ti(s)": [2.03]}, "own_bonds_Å": {"C2–C6": 1.52, "C6–C8": 1.52, "Ti1–O12": 2.0, "C6–O12": 1.45, "C13–C17": 1.53, "C17–C18": 1.53, "Ti1–O22": 2.04, "C17–O22": 1.45}, "bader_charge_e": -0.48, "bader_charges_e": {"Ti1": 1.33, "C2": -0.03, "C6": 0.47, "C8": 0.03, "O12": -1.16, "C13": -0.01, "C17": 0.05, "C18": -0.1, "O22": -1.12}, "work_function_eV": {"clean": 4.54, "with_it": 3.49}, "d_band_centre_of_the_bonded_atoms_when_clean_eV": 1.02, "moment_of_the_cell_μB": {"clean": 2.07, "with_it": 1.35}, "largest_move_of_a_slab_atom_Å": 0.42, "wavenumbers_cm-1": "53 61 63 103 123 142 152 161 184 196 204 215 235 244 266 284 286 320 344 385 417 452 516 521 530 738 812 874 892 894 908 914 953 1033 1083 1106 1110 1118 1146 1293 1314 1323 1335 1340 1360 1375 1391 1425 1429 1442 1453 1470 1493 2693 2766 2857 2883 2899 2924 2937 2941 2977 3005 3010 3017 3036", "poses_and_their_eV_above_it_on_the_structures_mesh": [["Ti to 3 Si and 3 Ti; O to 1 Ti (×2); C to 2 Ti; C to 1 Ti; H to 1 Ti", 0.0], ["Ti to 2 Si and 3 Ti; O to 1 Ti (×2); C to 2 Ti; C to 1 Ti; H to 1 Ti", 0.08], ["Ti to 2 Si and 3 Ti; O to 1 Ti (×2); C to 1 Ti; H to 1 Ti; C to 2 Ti", 0.09], ["Ti to 2 Si and 2 Ti; C to 1 Ti; H to 1 Ti; C to 2 Ti; O to 1 Ti", 0.35]], "structure_Å": "Ti1 0.00 0.00 1.35; C2 0.26 1.41 3.85; H3 0.60 1.92 4.77; H4 -0.05 0.39 4.12; H5 1.15 1.37 3.19; C6 -0.88 2.17 3.18; H7 -0.53 3.17 2.87; C8 -2.12 2.29 4.05; H9 -1.89 2.88 4.95; H10 -2.92 2.80 3.49; H11 -2.48 1.30 4.35; O12 -1.23 1.45 1.97; C13 -1.26 -4.11 2.51; H14 -0.20 -4.39 2.46; H15 -1.89 -4.97 2.17; H16 -1.54 -4.00 3.57; C17 -1.54 -2.83 1.71; C18 -2.79 -2.16 2.27; H19 -3.17 -1.27 1.69; H20 -2.57 -1.72 3.26; H21 -3.61 -2.89 2.41; O22 -0.40 -1.94 1.81; Ti(s) 0.51 0.38 -1.24; Ti(s) -1.68 2.17 0.12; Ti(s) -0.22 -2.40 -0.15; Si(s) -1.76 -0.36 -0.41; Si(s) 0.82 2.70 -0.06; Si(s) 2.25 -1.00 0.11; Ti(s) -3.25 -2.39 -0.13"}, "doubts": ["Some of these results are doubtful; see the notes after them."], "notes_on_the_results": {"doubts": ["It has no spin in r²SCAN+rVV10, which would make the slab a stronger magnet. Its energy includes rev-vdW-DF2's change with spin less the clean slab's, of -0.03 eV.", "It had the program's warning on its electronic state: unconfirmed state."]}, "run_times": ["a search for a fragment's poses with the learned potential PET-MAD (112 atoms): 1,699 s on 16 vCPUs (Intel Xeon).", "relaxations with a learned potential, and not DFT (112 atoms): 45 s on one shared H100.", "rev-vdW-DF2 relaxation of a slab, 6 runs (90 to 112 atoms): 360 to 2,902 s each on 16 vCPUs (AMD EPYC, Intel Xeon).", "rev-vdW-DF2 single point on a slab, with a search for lower electronic states, 4 runs (90 to 112 atoms): 38 to 9,352 s each on 16 vCPUs (AMD EPYC, Intel Xeon).", "r²SCAN+rVV10 single point on a slab, with a search for lower electronic states, 2 runs (90 to 112 atoms): 263 to 334 s each on 16 vCPUs (AMD EPYC, Intel Xeon).", "optB88-vdW single point on a slab, with a search for lower electronic states (90 atoms): 889 s on 16 vCPUs (AMD EPYC).", "RPBE single point on a slab, with a search for lower electronic states (90 atoms): 1,175 s on 16 vCPUs (AMD EPYC).", "rev-vdW-DF2 single point on a slab, with a search for lower electronic states, 2 runs (112 atoms): 914 to 1,013 s each on 32 vCPUs (AMD EPYC).", "rev-vdW-DF2 force constants of an adsorbate by finite differences in the DFT code, 4 runs (112 atoms): 1,415 to 3,241 s each on 16 vCPUs (AMD EPYC, Intel Xeon).", "optB88-vdW single point on a slab, with a search for lower electronic states (112 atoms): 416 s on 32 vCPUs (AMD EPYC).", "RPBE single point on a slab, with a search for lower electronic states (112 atoms): 978 s on 32 vCPUs (AMD EPYC)."]}